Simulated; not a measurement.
{"material": "amorphous SiO₂/largely crystalline HfO₂ with an oxide layer of 75% Ge and 25% Dy", "family": "dipole layers between amorphous silica and largely crystalline hafnia", "design": {"dopant": "Dy", "codopant": "Ge", "share": 75}, "added_cations_1e14_per_cm2": {"Dy": 1.81, "Ge": 5.44}, "method": "Learned potentials made this structure. NEP89 quenched the two films, and PET-MAD relaxed them, and then, with every mass set to 25 u, melted the middle of the stack at 5000 K, held it at 3200 K for 4.5 ps, cooled it to 1400 K in 9 ps and then to 100 K, and relaxed it. r²SCAN in our DFT code at 500 eV (PAW, Γ point, dipole correction) then relaxed it for up to 12 steps, towards 0.12 eV/Å. Atoms tagged 0 stayed where the potentials put them, and those tagged 2 moved as one body. The undoped stacks' and crystalline oxides' values were calculated beforehand in our DFT code, with the same PAW files. A threshold shift is the vacuum step of a blank, which is the same stack with a layer of HfO₂, less this stack's. The learned potential is poor for open 4f shells, so it melted Y in place of Dy, and only the DFT relaxation tells the two apart. There Dy is trivalent, with its 4f electrons held in the core, so their levels are left out of the gap.", "check_against_measurements": "This method missed its check: for six elements, differences between mean shifts were 0.32 V off, where 0.25 was allowed and predicting no change gives 0.44. That supports a large change's direction, and not its size. The other quantities are unchecked. Measured with Dy alone, in other stacks: about −0.25 V from a 1 nm cap, of which an unknown share reached the interface (Van Elshocht et al., Journal of Vacuum Science and Technology B 27, 209, 2009). No measured shift was compared for Ge.", "limits": "There is no silicon channel, gate metal or fixed charge, and the layer was put at the interface by hand. The potentials have no explicit long-range electrostatics. PET-MAD's energies favour large dipoles more than r²SCAN's do, so it probably exaggerates differences between layers. The slab's free faces can set its gap. The melt's height is fixed by an assumed volume for each oxide, which the added thickness mostly repeats.", "note": "This is one small glass. Its step scatters from glass to glass by 0.6 to 1.2 V, depending on the layer, so only the mean of many is a prediction. A state's shares are as our DFT code divides it among the atoms, and another division would give other shares.", "caution": "Some of these results are doubtful; see the notes after them.", "zero_of_the_shifts": "The blank only adds HfO₂ to HfO₂, which should shift nothing, yet its vacuum step lies 0.26 ± 0.05 V from that of the stack with no layer, for an unknown cause. So the zero of these shifts is unsure by about that much, and those from the blank were mostly more negative than the measured ones. This layer's mean shift is negative from the blank and positive from the stack with no layer, so the calculation doesn't show which way it moves a threshold.", "threshold_shift_of_all_cells_V": {"mean": -0.14, "standard_error": 0.072, "cells": 127, "mean_from_the_stack_with_no_layer": 0.128}, "r2SCAN": {"vacuum_step_hafnia_less_silica_eV": -0.697, "slab_gap_eV": 4.16, "highest_filled_state_shares": {"O": 0.96, "Si": 0.0, "Hf": 0.04, "Ge": 0.0, "Dy": 0.0}, "lowest_empty_state_shares": {"O": 0.6, "Si": 0.03, "Hf": 0.13, "Ge": 0.22, "Dy": 0.01}, "threshold_shift_V": -0.301, "largest_force_left_eV_per_angstrom": 0.079, "dopants": {"Dy": {"effective_coordination_number": 5.25, "oxygen_bond_angstrom": 2.261, "share_of_its_oxygens_on_Si": 0.42, "share_of_its_oxygens_on_Hf": 0.5}, "Ge": {"effective_coordination_number": 4.23, "oxygen_bond_angstrom": 1.769, "share_of_its_oxygens_on_Si": 0.17, "share_of_its_oxygens_on_Hf": 0.61}}, "Si_O_Si_bridges": 43, "oxygens_on_one_Si": 9, "O_O_bonds": 0}, "structure_from_the_learned_potentials": {"cell_angstrom": [10.5, 10.5, 29.0], "elements": "O O Si Si Si Si O Si O O O Si O O O O O O O O Si Si Si Si O O O O O O O Si O O O O O O Si O Si O O O Si Si Si Si O O Si Si Si O O O Si O O O O O O Si Si Si O O O O O O Hf O O O Hf O Hf O O Hf Hf O Hf O O O O Hf O Hf Hf O O O O O O O O O O O O O O O O Hf O O Hf Hf O Hf O O O O Hf Hf Hf O Hf Hf Hf Hf O O O O O O Hf O O O O Hf Hf O O Hf Ge Ge O O O Ge Ge O Ge O O O O O Ge O Dy O O O O O Dy", "tags": "01000011111001110101001001000010001001101101101111101111101100010011000011211122222122212221112211222121211111121222211212121221121122211211212111111111111111111111111", "positions_angstrom": [[1.488, 1.186, 6.883], [3.372, 1.162, 10.055], [5.208, 3.607, 6.227], [2.001, 6.512, 8.448], [0.108, 1.765, 7.577], [2.524, 10.424, 6.657], [0.204, 3.359, 11.146], [8.022, 0.51, 11.701], [3.435, 1.446, 12.685], [5.458, 9.952, 12.802], [6.842, 1.656, 11.671], [10.142, 4.735, 7.877], [2.964, 9.984, 8.176], [9.166, 7.856, 9.885], [4.971, 9.712, 10.096], [3.839, 5.235, 18.591], [0.076, 7.246, 5.083], [5.665, 3.738, 12.35], [6.92, 10.474, 6.095], [4.458, 7.652, 11.512], [5.449, 0.636, 6.429], [6.545, 5.991, 6.368], [1.886, 6.761, 14.572], [3.738, 6.014, 6.092], [5.057, 3.62, 7.843], [9.158, 1.236, 10.849], [7.717, 6.801, 5.612], [5.443, 2.107, 5.75], [2.614, 6.814, 5.259], [1.752, 9.341, 5.725], [2.355, 7.067, 9.98], [5.653, 4.68, 8.906], [9.348, 0.839, 7.068], [1.266, 7.563, 7.451], [6.552, 7.635, 9.859], [9.539, 5.99, 7.056], [3.376, 6.123, 7.677], [2.971, 9.483, 11.663], [9.55, 4.451, 10.824], [9.103, 8.836, 6.198], [4.687, 9.282, 11.631], [0.438, 1.716, 9.122], [10.342, 3.314, 7.097], [8.532, 0.178, 13.183], [6.788, 3.274, 11.313], [9.23, 7.217, 6.012], [2.714, 0.747, 11.506], [5.67, 6.719, 10.865], [4.89, 5.565, 10.022], [9.232, 4.47, 9.223], [0.125, 1.817, 10.683], [4.172, 0.146, 9.054], [2.308, 7.778, 11.511], [8.232, 3.983, 11.686], [10.097, 5.871, 11.349], [0.758, 8.274, 11.46], [9.884, 7.475, 11.269], [7.96, 9.428, 8.292], [1.126, 0.881, 11.5], [7.571, 9.73, 10.883], [6.523, 4.466, 5.801], [3.907, 4.44, 5.664], [3.986, 0.092, 5.909], [7.772, 8.674, 9.692], [1.427, 7.761, 5.835], [8.323, 10.082, 6.866], [6.547, 3.619, 9.771], [2.426, 7.055, 12.994], [5.176, 6.732, 5.901], [1.083, 5.178, 8.488], [6.45, 5.825, 8.019], [5.37, 0.556, 8.049], [9.468, 9.571, 18.732], [2.296, 10.21, 16.593], [7.447, 4.351, 22.095], [8.346, 5.99, 14.46], [0.553, 1.809, 19.828], [9.172, 5.577, 20.205], [7.448, 8.132, 23.474], [0.453, 6.885, 21.892], [3.948, 4.356, 22.104], [5.698, 5.467, 22.378], [3.946, 8.134, 23.479], [7.09, 1.177, 18.145], [5.698, 0.223, 22.386], [0.448, 4.356, 22.104], [9.197, 1.586, 23.866], [8.234, 8.548, 15.16], [2.197, 1.59, 23.874], [3.947, 2.886, 23.498], [5.698, 1.588, 23.864], [0.312, 6.677, 19.606], [7.451, 7.089, 19.644], [9.386, 2.929, 19.576], [2.198, 9.283, 23.91], [2.198, 4.035, 23.917], [7.718, 4.687, 16.548], [7.669, 8.93, 18.192], [9.194, 4.031, 23.916], [0.45, 9.61, 22.094], [3.94, 1.637, 21.911], [1.298, 2.556, 16.323], [2.196, 6.84, 23.857], [5.728, 8.296, 19.82], [7.446, 1.633, 21.909], [7.271, 3.95, 18.868], [5.234, 3.561, 17.222], [5.79, 5.699, 20.28], [5.168, 9.491, 16.724], [4.035, 6.898, 19.729], [9.335, 8.141, 20.064], [3.936, 6.886, 21.893], [7.204, 6.58, 16.398], [0.45, 8.133, 23.478], [5.7, 9.279, 23.906], [2.198, 0.229, 22.391], [7.448, 9.606, 22.087], [2.154, 0.525, 20.332], [0.561, 5.19, 18.157], [3.946, 9.61, 22.094], [6.905, 2.715, 16.479], [0.448, 2.886, 23.498], [3.758, 1.787, 19.832], [9.199, 6.836, 23.846], [7.315, 2.152, 19.865], [9.198, 5.466, 22.378], [2.197, 5.473, 22.382], [5.895, 9.914, 18.56], [5.749, 0.573, 20.298], [5.701, 4.032, 23.916], [6.109, 6.364, 18.028], [2.166, 2.871, 19.207], [5.696, 6.839, 23.844], [0.449, 1.638, 21.911], [7.448, 2.884, 23.494], [2.146, 6.224, 20.277], [9.198, 0.399, 20.229], [9.196, 9.276, 23.904], [2.562, 7.711, 15.735], [6.628, 5.088, 13.726], [9.199, 0.223, 22.387], [4.227, 0.763, 18.226], [7.446, 6.879, 21.89], [9.127, 4.481, 18.134], [3.966, 0.267, 16.517], [5.516, 4.549, 18.71], [0.156, 0.722, 18.138], [9.067, 2.722, 16.831], [0.338, 7.338, 14.572], [2.151, 8.57, 17.199], [8.308, 10.347, 14.889], [5.764, 6.136, 15.084], [10.424, 1.611, 16.592], [8.692, 6.539, 17.969], [7.005, 0.834, 15.374], [5.334, 3.087, 19.896], [6.559, 6.241, 12.079], [8.933, 7.95, 12.484], [9.199, 7.444, 14.106], [2.076, 5.288, 15.139], [5.353, 1.598, 13.608], [4.35, 1.574, 15.517], [0.603, 8.31, 18.112], [9.824, 0.196, 15.711], [6.636, 3.254, 14.595], [3.275, 8.225, 18.477], [2.384, 4.261, 17.055]]}, "structure_after_r2SCAN": {"cell_angstrom": [10.5, 10.5, 29.0], "elements": "O O Si Si Si Si O Si O O O Si O O O O O O O O Si Si Si Si O O O O O O O Si O O O O O O Si O Si O O O Si Si Si Si O O Si Si Si O O O Si O O O O O O Si Si Si O O O O O O Hf O O O Hf O Hf O O Hf Hf O Hf O O O O Hf O Hf Hf O O O O O O O O O O O O O O O O Hf O O Hf Hf O Hf O O O O Hf Hf Hf O Hf Hf Hf Hf O O O O O O Hf O O O O Hf Hf O O Hf Ge Ge O O O Ge Ge O Ge O O O O O Ge O Dy O O O O O Dy", "tags": "01000011111001110101001001000010001001101101101111101111101100010011000011211122222122212221112211222121211111121222211212121221121122211211212111111111111111111111111", "positions_angstrom": [[1.488, 1.186, 6.883], [3.354, 1.165, 10.033], [5.208, 3.607, 6.227], [2.001, 6.512, 8.448], [0.108, 1.765, 7.577], [2.524, 10.424, 6.657], [0.176, 3.344, 11.156], [7.974, 0.519, 11.66], [3.38, 1.45, 12.653], [5.426, 9.969, 12.8], [6.79, 1.653, 11.615], [10.142, 4.735, 7.877], [2.964, 9.984, 8.176], [9.105, 7.797, 9.846], [4.953, 9.718, 10.105], [3.683, 5.333, 18.505], [0.076, 7.246, 5.083], [5.619, 3.741, 12.305], [6.92, 10.474, 6.095], [4.465, 7.65, 11.523], [5.449, 0.636, 6.429], [6.545, 5.991, 6.368], [1.793, 6.844, 14.527], [3.738, 6.014, 6.092], [5.057, 3.62, 7.843], [9.117, 1.241, 10.81], [7.717, 6.801, 5.612], [5.443, 2.107, 5.75], [2.614, 6.814, 5.259], [1.752, 9.341, 5.725], [2.352, 7.082, 9.967], [5.653, 4.68, 8.906], [9.348, 0.839, 7.068], [1.266, 7.563, 7.451], [6.491, 7.651, 9.805], [9.539, 5.99, 7.056], [3.376, 6.123, 7.677], [2.939, 9.479, 11.625], [9.53, 4.444, 10.831], [9.103, 8.836, 6.198], [4.662, 9.275, 11.636], [0.428, 1.725, 9.12], [10.342, 3.314, 7.097], [8.476, 0.22, 13.148], [6.761, 3.276, 11.296], [9.23, 7.217, 6.012], [2.677, 0.746, 11.473], [5.65, 6.723, 10.835], [4.866, 5.561, 10.003], [9.233, 4.476, 9.226], [0.092, 1.808, 10.675], [4.172, 0.146, 9.054], [2.246, 7.814, 11.48], [8.209, 3.967, 11.688], [10.069, 5.867, 11.362], [0.698, 8.293, 11.375], [9.833, 7.466, 11.236], [7.96, 9.428, 8.292], [1.087, 0.852, 11.472], [7.55, 9.718, 10.861], [6.523, 4.466, 5.801], [3.907, 4.44, 5.664], [3.986, 0.092, 5.909], [7.738, 8.659, 9.673], [1.427, 7.761, 5.835], [8.323, 10.082, 6.866], [6.563, 3.629, 9.751], [2.36, 7.116, 12.959], [5.176, 6.732, 5.901], [1.083, 5.178, 8.488], [6.45, 5.825, 8.019], [5.37, 0.556, 8.049], [9.269, 9.684, 18.666], [2.114, 10.303, 16.513], [7.263, 4.483, 22.024], [8.315, 6.021, 14.41], [0.392, 1.918, 19.766], [9.003, 5.693, 20.127], [7.264, 8.264, 23.403], [0.268, 7.018, 21.822], [3.764, 4.489, 22.034], [5.514, 5.6, 22.308], [3.762, 8.267, 23.409], [6.95, 1.26, 18.084], [5.514, 0.356, 22.316], [0.264, 4.488, 22.034], [9.013, 1.718, 23.796], [8.142, 8.598, 15.096], [2.013, 1.723, 23.803], [3.763, 3.019, 23.427], [5.514, 1.72, 23.794], [0.133, 6.791, 19.526], [7.278, 7.192, 19.572], [9.235, 3.039, 19.513], [2.014, 9.416, 23.84], [2.014, 4.168, 23.847], [7.623, 4.766, 16.473], [7.486, 9.019, 18.108], [9.01, 4.164, 23.845], [0.266, 9.742, 22.024], [3.756, 1.77, 21.84], [1.189, 2.624, 16.256], [2.012, 6.973, 23.787], [5.542, 8.385, 19.724], [7.262, 1.766, 21.838], [7.126, 4.037, 18.789], [5.132, 3.661, 17.127], [5.618, 5.81, 20.203], [4.973, 9.569, 16.668], [3.846, 6.989, 19.662], [9.156, 8.258, 19.988], [3.752, 7.018, 21.823], [7.098, 6.663, 16.333], [0.266, 8.266, 23.408], [5.516, 9.411, 23.835], [2.014, 0.361, 22.321], [7.264, 9.738, 22.017], [1.986, 0.639, 20.262], [0.415, 5.291, 18.075], [3.762, 9.743, 22.024], [6.809, 2.79, 16.444], [0.263, 3.018, 23.428], [3.588, 1.898, 19.762], [9.015, 6.968, 23.775], [7.156, 2.251, 19.799], [9.014, 5.599, 22.307], [2.013, 5.606, 22.312], [5.714, 10.01, 18.488], [5.564, 0.682, 20.218], [5.517, 4.165, 23.846], [5.985, 6.424, 17.94], [1.995, 2.979, 19.14], [5.512, 6.971, 23.774], [0.265, 1.77, 21.841], [7.264, 3.016, 23.424], [1.963, 6.316, 20.201], [9.0, 0.517, 20.156], [9.012, 9.409, 23.833], [2.45, 7.794, 15.696], [6.613, 5.096, 13.685], [9.015, 0.355, 22.317], [4.05, 0.875, 18.144], [7.262, 7.012, 21.82], [8.991, 4.572, 18.073], [3.787, 0.356, 16.444], [5.364, 4.648, 18.621], [0.008, 0.81, 18.089], [8.969, 2.789, 16.773], [0.26, 7.455, 14.506], [1.967, 8.667, 17.133], [8.214, 10.4, 14.85], [5.714, 6.189, 14.973], [10.322, 1.673, 16.529], [8.56, 6.642, 17.9], [6.903, 0.868, 15.336], [5.167, 3.195, 19.806], [6.583, 6.219, 12.002], [8.874, 7.978, 12.427], [9.12, 7.497, 14.056], [1.944, 5.362, 15.07], [5.296, 1.62, 13.582], [4.214, 1.638, 15.432], [0.411, 8.415, 18.022], [9.736, 0.251, 15.649], [6.582, 3.272, 14.542], [3.068, 8.316, 18.428], [2.215, 4.368, 16.998]]}, "notes_on_the_results": {"known_limit": "Where our DFT code holds a lanthanide's 4f shell in the core, it uses pslibrary's PAW files with an added f projector. That projector was set by agreement with VASP, so a repeat in VASP isn't wholly independent. "}, "run_times": ["melt and quench of 2 cells with the learned potential PET-MAD, 64 runs (167 atoms): 2,056 to 4,812 s each on 4 vCPUs (AMD EPYC, Intel Xeon).", "r²SCAN relaxation in our DFT code, 127 runs (167 atoms): 103 to 2,742 s each on 16 vCPUs (AMD EPYC, Intel Xeon).", "HSE06 single point in our DFT code, 4 runs (167 atoms): 572 to 2,752 s each on 16 vCPUs (AMD EPYC, Intel Xeon)."]}